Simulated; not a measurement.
{"formula": "NaCaYH6", "space_group": "P-6", "property": "Bader charges", "method": {"name": "r²SCAN, with Bader's analysis of the density", "program": "our DFT code", "known_error": "In our tests on over 100 crystals, our DFT code's and VASP's mean charges of an element differed by 0.01 e in the median, and by about 0.3 e at most, in perchlorates, where our DFT code's match a calculation with all the electrons."}, "notes": ["A Bader charge is not an oxidation state: in a salt it's usually smaller, and in an alloy it also counts how the atoms share the space.", "Our own script averages the atoms' charges, and gives any maximum of the density on a bond between two like atoms of a non-metal or metalloid to those atoms.", "The remaining notes are on the crystal's structure and ground state.", "The gap in r²SCAN is typically 20 to 30% too narrow, by our tests."], "values": {"mean_charges_e": {"Na": 0.85, "Ca": 1.48, "Y": 1.94, "H": -0.71}, "mean_basin_volumes_Å3": {"Na": 9.3, "Ca": 13.1, "Y": 14.3, "H": 10.9}}, "structure": {"cell": {"a": 5.812, "c": 3.482}, "sites": [["Na", "1a", 0, 0, 0], ["Ca", "1c", "1/3", "2/3", 0], ["Y", "1f", "2/3", "1/3", 0.5], ["H", "3j", 0.4246, 0.0983, 0], ["H", "3k", 0.0685, 0.6979, 0.5]], "relaxed_in": "r²SCAN", "starting_structure": "a calculated one, made by putting other elements into a structure from the Materials Project or the Crystallography Open Database and relaxing it with the learned potential PET-OMat"}, "ground_state": {"method": "r²SCAN", "program": "our DFT code", "energy_above_hull_meV_per_atom": 0, "magnetic_order": "none"}, "notes_on_the_results": {"notes": ["The remaining notes are on the crystal's structure and ground state.", "The crystal's relaxation began in space group P3 with 9 atoms in the primitive cell, and ended within 0.03 Å of the higher symmetry of space group P-6."]}, "run_times": {"this_property": ["Our DFT code, r²SCAN single point with Bader charges (9 atoms, 384 k-points): 12 s on 4 vCPUs (Intel Xeon)."]}}